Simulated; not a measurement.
{"formula": "LiGaSe2", "space_group": "Pna2_1", "property": "relaxed structure and ground state", "method": {"name": "optB86b-vdW", "program": "VASP 6.6.1", "in_general": "The crystal is relaxed with density functional theory in VASP, a plane-wave PAW code, using optB86b-vdW, a nonlocal van der Waals functional, with spin. DFT starts from a learned potential's guess (PET-MAD or PET-OMat) where that lies near the starting structure, and from the starting structure too where the guess goes far. A few collinear magnetic orders are tried wherever a moment survives, and the relaxation keeps the starting symmetry unless such an order lowers it. All this is at 0 K, for perfectly ordered crystals, without zero-point energy, spin–orbit coupling or a Hubbard U. VASP gives the energies, forces and stresses, and our own optimiser moves the atoms and the cell, with the stress corrected for the finite cutoff."}, "values": {"volume_Å3_per_atom": 23.55, "density_g_per_cm3": 4.14, "formation_energy_eV_per_atom": -0.898, "band_gap_eV": 2.05, "least_direct_gap_eV": 2.05, "magnetic_order": "none"}, "structure": {"cell": {"a": 6.901, "b": 8.261, "c": 6.61}, "sites": [["Li", "4a", 0.0882, 0.1216, 0], ["Ga", "4a", 0.0742, 0.626, 0.0029], ["Se", "4a", 0.0683, 0.6212, 0.3723], ["Se", "4a", 0.0912, 0.1318, 0.3837]], "relaxed_in": "optB86b-vdW", "starting_structure": "a measured one from the Crystallography Open Database", "before_relaxation": {"space_group": "Pna2_1", "cell": {"a": 6.832, "b": 8.237, "c": 6.535}, "sites": [["Li", "4a", 0.09, 0.122, 0], ["Ga", "4a", 0.073, 0.6259, 0.0049], ["Se", "4a", 0.0661, 0.6186, 0.3727], ["Se", "4a", 0.0936, 0.1348, 0.3884]]}}, "measured": ["Measured at an unlisted temperature: a = 6.832 Å, b = 8.237 Å and c = 6.535 Å (Isaenko et al., Crystal Research and Technology 38, 379, 2003; COD 1531591). The relaxed volume is 2.5% larger. In the measured cell, the relaxed fractional coordinates put every atom within 0.04 Å of its measured place."], "notes_on_the_results": {"notes": ["Relaxed LiGaSe₂: space group Pna2_1, 16 atoms in the primitive cell, 23.55 Å³ per atom, 4.14 g/cm³", "Neighbours: Li has 4 Se at 2.52 to 2.55 Å [LiSe₄ tetrahedron]. Ga has 4 Se (2 at 2.43 and 2 at 2.44 Å) [GaSe₄ tetrahedron, angles 107 to 113°]. Se1 has 2 Ga at 2.43 and 2.44 Å and 2 Li at 2.52 and 2.53 Å. Se2 has 2 Ga at 2.43 and 2.44 Å and 2 Li at 2.54 and 2.55 Å. The shortest Li–Ga distance is 3.93 Å.", "Formation energy: −0.898 eV per atom, from bcc Li (space group Im-3m), α-Ga (space group Cmce) and trigonal Se (space group P3_121).", "Magnetism: no moments survive from a start with parallel spins.", "Band gap (optB86b-vdW): 2.05 eV, direct, at Γ."]}, "run_times": {"this_calculation": ["VASP, optB86b-vdW single point, 2 runs (16 atoms): 39 s (3×3×3 k-mesh, spin-polarised, light settings) and 60 s (72 k-points) on 32 vCPUs (AMD EPYC).", "The learned potential PET-OMat, finite-difference Hessian to precondition DFT's relaxation (16 atoms): 10 s on 4 vCPUs (AMD EPYC).", "VASP, optB86b-vdW relaxation (16 atoms, 3×3×3 k-mesh, 3 steps): 75 s on 32 vCPUs (AMD EPYC).", "VASP, optB86b-vdW single point with band energies (16 atoms, 36 k-points, bands at 70 k-points): 97 s on 32 vCPUs (AMD EPYC).", "Together these used 2.4 vCPU-hours."]}}